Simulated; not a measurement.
{"formula": "Na2NiTeO6", "space_group": "P-31c", "property": "spin–orbit splittings at the band edges", "method": {"name": "r²SCAN with spin–orbit coupling", "program": "dft", "known_error": "In our tests on 11 semiconductors with no atom heavier than tellurium, r²SCAN's split-off energies were typically 5% under the measured ones (in Carrier and Wei, arXiv:cond-mat/0403409), while its gaps are usually too narrow, and its spin splittings have had only one test against measurement (Sakano et al., arXiv:1205.3005)."}, "notes": ["The bands, and so the gap, were made self-consistent with spin–orbit coupling, with no atom moved.", "The crystal has an inversion, which with time reversal keeps every level twofold, so no band's spins are split.", "Coordinates of k are in the reciprocal axes of the conventional cell.", "The remaining notes are on the crystal's structure and ground state.", "In a compound of low-spin Fe, Co or Ni without moments, the gap in r²SCAN+U can be too wide as well as too narrow."], "values": {"r²SCAN_gap_without_the_coupling_eV": 1.75, "r²SCAN_gap_with_the_coupling_eV": 1.74, "valence_top_at": "near k = (0.67, −0.33, 0.25)", "conduction_bottom_at": "near k = (0.67, −0.33, 0.25)", "valence_spin_splitting_meV": 0, "valence_spin_splitting_coefficient_α_eV_Å": 0, "conduction_spin_splitting_meV": 0, "conduction_spin_splitting_coefficient_α_eV_Å": 0}, "structure": {"cell": {"a": 5.051, "c": 10.466}, "sites": [["Na", "4f", "1/3", "2/3", 0.5324], ["Ni", "2c", "1/3", "2/3", 0.25], ["Te", "2a", 0, 0, 0.25], ["O", "12i", 0.051, 0.3422, 0.1479]], "relaxed_in": "r²SCAN+U (U = 2.4 eV on Ni)", "starting_structure": "a calculated one from the Open Quantum Materials Database"}, "ground_state": {"method": "r²SCAN+U", "program": "dft", "energy_above_hull_meV_per_atom": 10, "magnetic_order": "none"}, "notes_on_the_results": {"notes": ["Without the coupling, neither edge is a threefold level that lies clear of the other bands, so no split-off energy is given."]}, "run_times": {"this_property": ["r²SCAN single point, 2 runs (20 atoms): 9 s (48 k-points) and 19 s (256 k-points) on 4 vCPUs (Intel Xeon).", "r²SCAN single point with band energies, 2 runs (20 atoms, 48 k-points): 18 s (bands at 35 k-points) and 19 s (bands at 14 k-points) on 4 vCPUs (Intel Xeon).", "r²SCAN single point with band energies (20 atoms, 48 k-points, bands at 63 k-points): 9 s on 16 vCPUs (Intel Xeon).", "r²SCAN+SOC single point with band energies (20 atoms, 48 k-points, with a search for the band edges over many further k-points): 16 s on 16 vCPUs (Intel Xeon).", "Together these used 11 vCPU-minutes."]}}